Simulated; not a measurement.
{"formula": "Mg6Pt2Sn", "space_group": "Immm", "property": "Mössbauer parameters", "of": {"nucleus": "119Sn"}, "method": {"name": "r²SCAN", "program": "dft", "known_error": "In our tests its isomer shifts missed 27 measured ones by 0.12 mm/s on average, and its splittings were typically a quarter off, and too large for tin(II)."}, "notes": ["The parameters are for atoms at rest. Velocities are for the γ ray of 23.87 keV. The splitting has the sign of eQVzz, for the excited level's tabulated quadrupole moment Q of −132 mb (Stone, IAEA, INDC(NDS)-0833, 2021). A site's number counts its element's sites in the structure's order.", "The isomer shift is against CaSnO₃ or SnO₂, from the density at the nucleus by a straight line that is fitted to the measured shifts of 27 sites. How well it ranks similar crystals hasn't been tested.", "Spin–orbit coupling is left out, which can move the gradients at and beside Pt and Sn. In our tests it moved some heavy elements' by next to nothing, and Bi's in Bi₂Se₃ by over half.", "Where the asymmetry is near 1, the signs and Vzz's axis say little."], "values": {"sites": {"Sn1": {"isomer_shift_mm_per_s": 2.04, "quadrupole_splitting_mm_per_s": -0.24, "Vzz_1e21_V_per_m2": 2.61, "asymmetry": 0.87, "Vzz_axis": "along c"}, "Sn2": {"isomer_shift_mm_per_s": 1.85, "quadrupole_splitting_mm_per_s": 0.91, "Vzz_1e21_V_per_m2": -10.1, "asymmetry": 0.73, "Vzz_axis": "along b (towards a neighbouring Pt)"}}, "mean_isomer_shift_mm_per_s": 1.94}, "structure": {"cell": {"a": 8.63, "b": 8.504, "c": 10.08}, "sites": [["Mg", "8l", 0, 0.2899, 0.2484], ["Mg", "8m", 0.1849, 0, 0.1557], ["Mg", "8n", 0.3006, 0.3139, 0], ["Pt", "4g", 0, 0.1844, 0], ["Pt", "4i", 0, 0, 0.3614], ["Sn", "2b", 0, 0.5, 0.5], ["Sn", "2d", 0.5, 0, 0.5]], "relaxed_in": "r²SCAN", "starting_structure": "a calculated one from the Alexandria database"}, "ground_state": {"method": "r²SCAN", "program": "dft", "energy_above_hull_meV_per_atom": 75, "magnetic_order": "none"}, "notes_on_the_results": {"notes": ["At Sn1, a coarser mesh of k-points changes the quadrupole splitting by 0.05 mm/s.", "By Löwdin's projections, Sn1's valence shell holds 1.80 s and 4.23 p electrons, of which the p orbital along the axis of Vzz holds 1.42 electrons, and the two across it 1.41 each on average; Sn2's valence shell holds 1.69 s and 3.82 p electrons, of which the p orbital along the axis of Vzz holds 1.21 electrons, and the two across it 1.31 each on average. These counts move charge from anions to cations, so they compare only between sites with like neighbours, and to about 0.03 electron. In our tests an imbalance of under 0.2 electron followed the gradient poorly. In a few test crystals an s electron was worth about +3.6 mm/s of shift, and a p electron −0.4."]}, "run_times": {"this_property": ["r²SCAN single point with electric field gradients, 2 runs (18 atoms): 10 s (256 k-points) and 15 s (8×8×8 k-mesh) on 16 vCPUs (AMD EPYC).", "r²SCAN single point (18 atoms, 256 k-points): 21 s on 16 vCPUs (Intel Xeon).", "Together these used 12 vCPU-minutes."]}}